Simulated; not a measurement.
{"material": "amorphous Si₈₉Ti₁₁ oxide", "nominal_atomic_percent": {"O": 66.67, "Si": 29.67, "Ti": 3.67}, "how_its_cells_were_made": "The learned potential PET-MAD-S 1.6 cooled 6 melts of about 100 atoms (starting temperature 4400 to 4500 K) at 96 to 99 K/ps, with its pressure corrected to DFT's, to 45% of their starting temperature, and then to 300 K in a few ps. VASP, in r²SCAN+rVV10 without spin, then relaxed each glass's atoms and volume at 0 K. Springs kept the hot anions from pairing. So fast a quench leaves more disorder than a real glass has, and the composition may really crystallise or unmix.", "cell": "Number 5 of 6. One cell's values scatter about the glass's.", "atoms_in_the_cell": {"O": 66, "Si": 30, "Ti": 3}, "structure": {"method": "A learned potential's quench, last relaxed in r²SCAN+rVV10 by our DFT code.", "cubic_cell_side_angstrom": 11.236, "positions_angstrom": {"O": [[2.2, 1.78, 0.29], [2.56, 10.87, 5.58], [0.1, 10.54, 4.66], [9.32, 0.82, 5.3], [8.52, 8.29, 5.17], [2.03, 9.84, 3.07], [5.57, 4.09, 1.05], [8.24, 5.14, 5.42], [7.01, 9.55, 6.78], [1.53, 8.53, 5.4], [10.0, 0.77, 7.86], [9.87, 6.98, 9.78], [0.34, 3.61, 0.97], [4.23, 6.63, 0.47], [7.39, 0.87, 7.1], [4.59, 0.13, 4.18], [4.9, 2.34, 2.87], [4.18, 7.26, 6.87], [0.5, 6.6, 4.01], [4.24, 4.99, 2.8], [7.74, 6.55, 3.32], [10.54, 1.2, 2.94], [4.79, 1.92, 10.9], [0.57, 1.87, 5.01], [9.37, 3.59, 10.27], [0.51, 4.86, 9.44], [1.21, 6.16, 6.57], [2.18, 9.4, 0.28], [4.92, 11.14, 6.85], [11.03, 3.92, 3.55], [3.38, 8.56, 9.01], [2.28, 3.52, 7.51], [10.45, 5.83, 1.85], [6.94, 4.65, 7.57], [5.44, 6.54, 8.93], [9.07, 10.44, 9.73], [6.5, 0.32, 2.5], [9.6, 5.08, 7.73], [4.02, 0.27, 1.49], [9.77, 1.34, 0.43], [8.96, 10.67, 2.05], [7.52, 8.4, 10.01], [6.45, 10.68, 9.07], [6.62, 4.17, 3.64], [2.11, 3.91, 4.93], [2.85, 4.26, 0.75], [8.83, 2.92, 6.72], [2.94, 5.98, 8.84], [5.78, 3.99, 9.75], [9.76, 8.12, 2.95], [7.73, 5.8, 9.73], [7.24, 9.04, 2.84], [4.24, 4.64, 6.16], [7.33, 2.38, 0.1], [1.94, 2.6, 2.74], [3.08, 6.56, 4.69], [0.48, 10.18, 9.04], [0.76, 7.96, 1.76], [9.09, 3.58, 1.67], [8.19, 7.41, 7.68], [9.67, 9.5, 7.33], [3.76, 2.02, 5.86], [7.05, 10.32, 0.35], [5.81, 6.33, 5.02], [0.2, 10.6, 1.28], [3.28, 11.23, 10.03]], "Si": [[10.2, 0.33, 1.62], [7.08, 5.55, 4.39], [3.58, 0.95, 0.06], [1.31, 9.47, 1.64], [4.33, 6.2, 5.66], [3.99, 5.32, 1.19], [3.12, 3.47, 6.13], [10.52, 4.23, 2.05], [1.84, 3.07, 1.18], [4.0, 7.15, 8.48], [8.91, 2.71, 0.29], [1.09, 3.07, 4.04], [3.97, 0.43, 5.64], [10.72, 0.78, 4.5], [8.9, 1.33, 6.78], [1.61, 9.94, 4.66], [4.97, 0.72, 2.74], [6.4, 10.88, 7.45], [8.29, 8.04, 3.59], [7.54, 10.01, 10.09], [8.38, 8.7, 6.72], [5.9, 3.05, 11.02], [8.36, 7.26, 9.3], [7.41, 10.36, 1.92], [5.37, 3.84, 2.71], [10.99, 7.11, 2.67], [8.39, 4.45, 6.87], [10.2, 10.51, 8.52], [1.57, 6.93, 5.18], [6.4, 5.25, 8.96]], "Ti": [[1.61, 5.13, 8.04], [10.0, 5.12, 9.49], [2.23, 9.77, 9.77]]}}, "density": {"method": "The volume that VASP's r²SCAN+rVV10 gave after the learned potential's quench.", "known_error": "It was 4% from the measured density (root mean square) in 45 oxide glasses and dense films.", "g_per_cm3": 2.39}, "thermal_conductivity": {"method": "Calculated by the harmonic theory of Allen and Feldman, in r²SCAN+rVV10 without spin, by our plane-wave PAW DFT code. That relaxed the cell's atoms again at its volume, to 0.003 eV/Å, and found its force constants by perturbation theory, at 500 eV and Γ. They were interpolated to 4×4×4 wavevectors, with the long-ranged forces of the Born charges. A mode's diffusivity sums its couplings to the others by the heat flux, and we gave that sum's delta function a Gaussian's standard deviation of 1.5 meV, which is four spacings of the lower half of the modes. The modes have Bose–Einstein statistics, and the structure is frozen at every temperature. Anharmonicity, the long free paths of sound waves, any electrons' heat and a film's interfaces are left out.", "known_error": "It usually reads low, and it failed its check on films. For about 55 bulk oxide glasses at room temperature, it gave a median 0.8 of the measured value, and 0.65 to 1.1 for eight in ten. About a quarter of those were measured as diffusivities, which we multiplied by our own heat capacities. For 19 oxide and nitride films the median was 0.8 too, but that range was 0.5 to 1.6, and it predicted the changes between one laboratory's films no better than assuming none. In–Zn and In–Ga–Zn oxides read 0.45 to 0.75, and no oxide of Hf or Zr could be checked. Other temperatures are nearly unchecked, and the cold values can be much lower still, as Si₃N₄'s was at 100 K.", "cautions": ["Some of these results are doubtful; see the notes after them."], "at_300_k_w_per_m_k": 0.901, "along_x_y_and_z_at_300_k_w_per_m_k": [0.897, 1.0, 0.807], "by_temperature_w_per_m_k": {"100 K": 0.455, "150 K": 0.63, "200 K": 0.75, "250 K": 0.837, "300 K": 0.901, "400 K": 0.991, "500 K": 1.05, "600 K": 1.08}, "notes_on_the_results": {"cautions": ["In this cell, some interpolated modes away from Γ are imaginary, and are left out."]}}, "dielectric_response": {"method": "Perturbation theory in r²SCAN+rVV10 by our DFT code, on a shifted 2×2×2 mesh, with the ions' part from the harmonic modes at Γ. One soft mode can dominate that part in a cell.", "known_error": "These weren't themselves checked against measurements. In 356 oxide cells both constants were a median 2% above those of a method in VASP, whose static constant erred by about 25% against measured oxides. That one was 1.6 to 1.8 times too high for five of nine films with much La or Zr, and only 0.4 to 0.6 of the four highest measured constants, those of Nb₂O₅, SrTa₂O₆, LaLuO₃ and a bismuth borate.", "electronic_dielectric_constant": 2.36, "static_dielectric_constant": 4.48, "mean_born_charges_e": {"O": -1.68, "Si": 3.31, "Ti": 3.79}}, "run_times": ["r²SCAN+rVV10 relaxation, perturbation theory with a field and Allen–Feldman sums in our DFT code (99 atoms): 404 s on 16 vCPUs (AMD EPYC)."]}